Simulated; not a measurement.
{"formula": "Cu3Sn", "space_group": "Pmmn", "property": "dilute substitutional solute", "of": {"solute": "Hf"}, "method": {"name": "r²SCAN supercell, relaxed in a fixed cell and corrected for its strain", "program": "dft", "known_error": "In pure non-magnetic metals, plain r²SCAN missed 22 measured heats of solution by 0.13 eV on average and up to 0.5, 32 changes of volume by 0.6 Å³ and up to 3.8, with transition metals' the worst, and 18 bindings with a vacancy by 0.07 eV and up to 0.2, and all three heats at saturation were 0.3 to 0.7 eV too high; no compound was checked."}, "notes": ["One atom of Hf took the place of one of Sn or Cu in a supercell of 64 atoms that repeats every 10.2 Å, and the atoms were relaxed in the fixed cell. Each of three unlike sites was calculated.", "An element's sites are numbered in the order in which the structure lists them.", "The values leave out spin–orbit coupling.", "The remaining notes are on the crystal's structure and ground state.", "r²SCAN puts grey tin, the reference for Sn, about 0.1 eV per atom too far below white tin, the metal (against the real difference in Mehl et al., arXiv:2010.07168). So a metal's formation energy can be about 0.1 eV too high for each Sn atom, as our fit to measured intermetallics also finds, with a wide scatter. That changes its energy above the hull only where elemental Sn is a competing phase."], "caution": "The crystal's structure or ground state is in some doubt; see the notes after the results.", "values": {"replaces": "Sn", "heat_of_solution_from_its_element_eV": -0.13, "chemical_potential_of_the_replaced_atom_for_that_heat_from_its_element_eV": 0.0, "heat_of_solution_at_saturation_eV": 0.75, "change_of_volume_Å3_per_solute_atom": -0.1}, "structure": {"origin_choice": 2, "cell": {"a": 4.288, "b": 5.46, "c": 4.792}, "sites": [["Cu", "2a", 0.25, 0.25, 0.201], ["Cu", "4e", 0.25, 0.503, 0.6553], ["Sn", "2b", 0.25, 0.75, 0.1578]], "relaxed_in": "r²SCAN", "starting_structure": "a calculated one from the Materials Project"}, "ground_state": {"method": "r²SCAN", "program": "dft", "energy_above_hull_meV_per_atom": 32, "magnetic_order": "none"}, "notes_on_the_results": {"notes": ["Its heat of solution on Sn is −0.13 eV, counted from hcp Hf (space group P6_3/mmc), so dissolving it gives off heat. By these energies the host lies above a mixture of other phases, and so can't grow in equilibrium. The conditions that those would set stand in for its growth, with a chemical potential, counted from the element at 0 K, of 0.00 eV for Sn. The heat would be 0.23 eV on Cu2 and 0.31 eV on Cu1. At saturation the heat on Sn is 0.75 eV, with chemical potentials, counted from the elements at 0 K, of −0.89 eV for Hf and 0.00 eV for Sn, in equilibrium with elemental Cu, elemental Sn and solid Cu₂HfSn from Alexandria. That heat depends on how stable solid Cu₂HfSn really is, for which only a predicted structure was used. The higher the heat at saturation, the less dissolves. The host lies 32 meV per atom above its competing phases of other formulas, and is taken as level with them for the chemical potentials, which is a convention: setting them by the host and some of those phases could move a heat by many times that much.", "With the Hf on Sn, relaxing moves the nearest atoms: 12 Cu by 0.01 Å outwards on average. The Hf ends 0.08 Å off the site, and as nearest neighbours has 12 Cu at 2.73 to 2.76 Å. By the cell's stress and the host's bulk modulus, each atom of Hf would hardly change the crystal's volume, by −0.1 Å³. This state has no moments, and no run started with one on the solute.", "On Cu2 the Hf would change the volume by +12.8 Å³, and has 8 Cu at 2.69 to 2.93 Å and 4 Sn at 2.87 Å. On Cu1 it would change the volume by +13.2 Å³, and has 8 Cu at 2.70 to 2.96 Å and 4 Sn at 2.88 Å.", "No site between the atoms was calculated. Each cell was relaxed again after the Hf had been pushed 0.3 Å off its place, so that no symmetry could hold it. That gained no more than 0.02 eV. A lower form may still have been missed. Zero-point motion and the entropy of vibrations are left out.", "The remaining notes are on the crystal's structure and ground state.", "Another structure of this formula, one from the Materials Project in space group P6_3/mmc, lies 5 meV per atom below the crystal."]}, "run_times": {"this_property": ["Choice of a supercell: 2 s on 16 vCPUs (Intel Xeon).", "r²SCAN single point (8 atoms, 1,512 k-points): 27 s on 4 vCPUs (Intel Xeon 6975P-C).", "r²SCAN single point, 8 runs: from 12 s (8 atoms, 1,512 k-points) to 5.7 min (64 atoms, 189 k-points) on 16 vCPUs, summing to 18 min.", "r²SCAN relaxation in a fixed cell, 9 runs (64 atoms, 3×3×3 k-mesh): from 56 s (4 steps) to 2.7 min (5 steps) on 16 vCPUs (AMD EPYC), summing to 15 min.", "Together these used 8.8 vCPU-hours.", "Its runs, timed or not, include those on the perfect crystal, but not any shared ones behind its elements' energies and its competing phases."]}}